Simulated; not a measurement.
{"material": "P2₁/m MoTe₂(001) on I4/mmm TiAl₃(112)", "family": "joints between two conductors", "design": {"substrate": "TiAl3", "film": "MoTe2 P2_1/m", "fit": 1}, "method": "One abrupt interface between two stoichiometric slabs in vacuum, at 0 K, with the film strained to the substrate. Indices are on the axes of each space group's standard setting. Each crystal was relaxed beforehand in r²SCAN+rVV10 in VASP. The learned potential PET-MAD ranked its faces and endings, and with D3 chose the arrangement, and but for magnetic metals and some other magnets set the film's thinning and inner displacements and each slab's far face, which DFT holds as they are. r²SCAN+rVV10 in our DFT code (PAW, 480 eV, dipole correction) relaxed up to 6 Å on each side of the interface, and the same atoms of each slab alone, for up to three pairs of endings. The values are those of the pair with the highest work of separation less the cost of its two cuts, which is the potential's less what the bare slabs gain in DFT.", "check_against_measurements": {"summary": "The works were compared with published values for 30 pairs. The 6 pairs of solid elements, whose values rest on estimated surface energies, were 0.27 J/m² off (root mean square), but the 24 of a metal on a carbide, nitride or boride, mostly measured as liquid drops and then raised by 28% (the median by which the solid metals' calculated surface energies exceed their liquids' measured surface tensions), were 1.3 J/m² too high on average, and their differences hardly beat predicting none (1.15 against 1.26 J/m²). The work functions of 41 faces, nearly all of elements, were 0.31 eV off, and 0.11 eV too low on average. Works between other compounds, and the distance, are unchecked. About a fifth of the library was added after this comparison: most of its magnets, ordered alloys and semimetals, every crystal of over 24 atoms, and those with Pr, Nd or a noble gas.", "properties": {"work of separation": {"bar": "missed, with an error in a change of 1.18 J/m², against a bar of 0.45 and 1.44 for predicting no change", "least_change_taken_as_resolved": "1.45 J/m²"}, "contact potential": {"bar": "missed, with an error in a change of 0.41 eV, against a bar of 0.30 and 0.82 for predicting no change", "least_change_taken_as_resolved": "0.45 eV"}}}, "warnings": ["Nothing tests how far the two crystals would react in time, or whether this interface could be grown. Other faces, endings or oxygen contents can give very different values."], "caution": "Some of these results are doubtful; see the notes after them.", "substrate": {"formula": "TiAl3", "space_group": "I4/mmm", "lattice_lengths_A": [3.816, 3.816, 8.548], "face": "(112)", "cells_in_the_ending": 1, "outer_planes_before_relaxing": "TiAl₃, TiAl₃ at 2.3 Å", "on_the_relaxed_bare_face": "each element's outermost atom lies at a depth of 0.0 Å for Al and 0.2 Å for Ti", "bare_work_function_eV": 4.22}, "film": {"formula": "MoTe2", "space_group": "P2_1/m", "lattice_lengths_A": [6.331, 3.497, 14.167], "face": "(001)", "cells_in_the_ending": 1, "outer_planes_before_relaxing": "Te, Te at 0.6 Å, Mo₂ at 2.1 Å", "on_the_relaxed_bare_face": "each element's outermost atom lies at a depth of 0.0 Å for Te and 1.9 Å for Mo", "note": "The lattice lengths are the unstrained crystal's, and the bare levels the strained film's.", "bare_work_function_eV": 4.72}, "fit": "6 cells of MoTe₂(001) on 5 of TiAl₃(112), with [110] along [1-31], in 136.4 Å² and 192 atoms; the film is strained by +2.9% and −0.3% in the plane and −1.4% along its normal", "values": {"work_of_separation_J_per_m2": 0.89, "shortest_distance_across_A": 2.75, "contact_potential_eV": 0.49}, "standard_errors": {"contact_potential_eV": 0.01}, "definitions": {"work_of_separation_J_per_m2": "The energy to part the interface into two relaxed slabs, with the film still strained.", "shortest_distance_across_A": "The shortest distance between an atom of the substrate and one of the film.", "contact_potential_eV": "The film's work function less the substrate's, on the bare faces that join.", "standard_errors": "Rough allowances for tied endings, a field in a slab, charge in r²SCAN's bands or a semimetal's gap on the k-mesh. They aren't statistical, and leave out the method's own error."}, "search": ["the learned potential PET-MAD, with D3's dispersion, relaxed 32 placings of 2 pairs of endings, and has a work of separation of 1.08 J/m² for this one", "TiAl₃ ends, before relaxing and in one cell of its face, in TiAl₃, TiAl₃ at 2.3 Å", "MoTe₂ ends, before relaxing and in one cell of its face, in Te, Te at 0.6 Å, Mo₂ at 2.1 Å"], "other_endings": ["in the same DFT with MoTe₂ ending in another arrangement of the same planes, which ranks 0.00 J/m² behind: contact potential +0.50 eV and work of separation 0.89 J/m², with a bare work function of 4.73 eV for MoTe₂ and Te–Ti nearest across (its joined cell's furthest atom, of Te, moved 0.53 Å)", "another pair of endings ties with the first, in this ranking or in the potential's alone, so its values could have come first"], "bonding": "shortest distance across 2.75 Å (Te–Ti, the film's atom first); contacts within 1.17 times their covalent radii and 0.7 Å of both atoms' shortest: Te–Ti 4.4 per nm² at 2.75–3.03 Å, Te–Al 5.9 per nm² at 2.87–3.01 Å", "structure": {"cell_A": [[5.054, 5.396, 0.0], [-15.163, 10.792, 0.0], [0.0, 0.0, 38.4]], "symbols": "Ti Al Al Al Ti Al Al Al Ti Al Al Al Ti Al Al Al Ti Al Al Al Ti Al Al Al Ti Al Al Al Ti Al Al Al Ti Al Al Al Ti Al Al Al Ti Al Al Al Ti Al Al Al Ti Al Al Al Ti Al Al Al Ti Al Al Al Ti Al Al Al Ti Al Al Al Ti Al Al Al Ti Al Al Al Ti Al Al Al Ti Al Al Al Ti Al Al Al Ti Al Al Al Ti Al Al Al Ti Al Al Al Ti Al Al Al Ti Al Al Al Ti Al Al Al Ti Al Al Al Ti Al Al Al Te Te Mo Mo Te Te Te Te Mo Mo Te Te Te Te Mo Mo Te Te Te Te Mo Mo Te Te Te Te Mo Mo Te Te Te Te Mo Mo Te Te Te Te Mo Mo Te Te Te Te Mo Mo Te Te Te Te Mo Mo Te Te Te Te Mo Mo Te Te Te Te Mo Mo Te Te Te Te Mo Mo Te Te", "substrate_atoms": 120, "positions_from_the_learned_potential_A": [[-7.2, 13.49, 6.9], [-7.39, 10.8, 6.8], [-9.79, 12.18, 6.85], [-9.79, 14.81, 6.85], [-5.78, 10.79, 9.09], [-10.8, 8.09, 9.16], [-8.3, 14.84, 9.12], [-8.3, 12.14, 9.12], [-9.38, 13.49, 11.4], [-9.38, 10.79, 11.4], [-6.85, 12.14, 11.4], [-11.9, 9.44, 11.4], [-7.93, 10.79, 13.68], [-7.93, 13.49, 13.68], [-10.46, 9.44, 13.68], [-5.41, 12.14, 13.68], [-6.49, 13.5, 15.96], [-6.46, 10.78, 15.93], [-9.01, 12.12, 15.93], [-9.04, 14.83, 15.91], [-10.07, 10.79, 18.26], [-9.93, 13.43, 18.2], [-12.62, 9.52, 18.09], [-7.54, 12.12, 18.18], [-2.14, 8.1, 6.9], [-2.33, 5.4, 6.8], [-4.74, 6.78, 6.85], [-4.74, 9.41, 6.85], [-0.73, 5.4, 9.09], [-0.69, 8.09, 9.16], [-3.24, 9.44, 9.12], [-3.25, 6.74, 9.12], [-4.32, 8.09, 11.4], [-4.32, 5.4, 11.4], [-1.79, 6.75, 11.4], [-1.79, 9.44, 11.4], [-2.88, 5.4, 13.68], [-2.88, 8.09, 13.68], [-5.41, 4.05, 13.68], [-0.35, 6.75, 13.68], [-1.4, 8.1, 16.06], [-1.4, 5.4, 15.94], [-3.96, 6.75, 15.91], [-3.93, 9.46, 15.98], [-5.05, 5.44, 18.13], [-4.84, 8.14, 18.21], [-2.48, 9.47, 18.4], [-2.52, 6.72, 18.11], [-7.2, 8.1, 6.9], [-7.39, 5.4, 6.8], [-4.74, 12.18, 6.85], [-9.79, 9.41, 6.85], [-5.78, 5.4, 9.09], [-5.75, 8.09, 9.16], [-8.3, 9.44, 9.12], [-8.3, 6.74, 9.12], [-9.38, 8.09, 11.4], [-4.32, 10.79, 11.4], [-6.85, 6.75, 11.4], [-6.85, 9.44, 11.4], [-2.88, 10.79, 13.68], [-7.93, 8.09, 13.68], [-5.41, 9.44, 13.68], [-5.41, 6.75, 13.68], [-6.48, 8.08, 16.04], [-6.48, 5.38, 15.91], [-9.03, 6.74, 15.94], [-9.01, 9.45, 15.94], [-5.1, 10.78, 18.27], [-9.97, 8.09, 18.15], [-7.56, 9.5, 18.19], [-7.57, 6.65, 18.16], [-12.25, 13.49, 6.9], [-12.44, 10.8, 6.8], [0.32, 1.39, 6.85], [0.32, 4.01, 6.85], [-10.83, 10.79, 9.09], [-10.8, 13.49, 9.16], [1.81, 4.05, 9.12], [-13.35, 12.14, 9.12], [0.73, 2.7, 11.4], [-14.43, 10.79, 11.4], [-11.9, 12.14, 11.4], [3.26, 4.05, 11.4], [-12.99, 10.79, 13.68], [2.17, 2.7, 13.68], [-10.46, 14.84, 13.68], [-10.46, 12.14, 13.68], [-11.54, 13.49, 16.01], [-11.5, 10.81, 15.94], [1.11, 1.34, 16.0], [1.07, 4.04, 15.96], [-10.14, 16.12, 18.17], [0.04, 2.66, 18.43], [2.56, 4.05, 18.11], [-12.65, 12.1, 18.39], [-2.14, 2.7, 6.9], [2.72, 5.4, 6.8], [0.32, 6.78, 6.85], [-4.74, 4.01, 6.85], [4.33, 5.4, 9.09], [-0.69, 2.7, 9.16], [-3.24, 4.05, 9.12], [1.81, 6.74, 9.12], [0.73, 8.09, 11.4], [0.73, 5.4, 11.4], [-1.79, 1.35, 11.4], [-1.79, 4.05, 11.4], [2.17, 5.4, 13.68], [-2.88, 2.7, 13.68], [-0.35, 4.05, 13.68], [-0.35, 1.35, 13.68], [-1.42, 2.69, 16.0], [3.63, 5.39, 15.9], [1.09, 6.75, 15.97], [-3.95, 4.05, 15.94], [-0.01, 5.39, 18.31], [0.22, 8.12, 18.46], [-2.51, 4.08, 18.16], [2.58, 6.7, 18.18], [-0.96, 8.22, 31.6], [-0.12, 4.6, 31.02], [-4.14, 3.06, 29.67], [-1.38, 6.62, 29.48], [-5.42, 5.07, 28.16], [0.48, 6.84, 27.55], [-3.57, 5.26, 24.73], [-1.09, 7.96, 24.22], [-5.51, 5.01, 22.87], [0.31, 5.99, 22.79], [-4.18, 3.01, 21.45], [-1.54, 5.77, 20.81], [-4.32, 9.12, 31.6], [-3.49, 5.5, 31.02], [-2.46, 9.35, 29.67], [-4.75, 7.52, 29.48], [-3.73, 11.37, 28.16], [-2.89, 7.74, 27.55], [-6.93, 6.25, 24.76], [-4.35, 8.9, 24.19], [-3.62, 11.29, 22.76], [-3.2, 6.89, 22.64], [-2.45, 9.28, 21.31], [-4.97, 6.45, 20.67], [-7.69, 10.02, 31.6], [-6.86, 6.4, 31.02], [-5.83, 10.25, 29.67], [-8.12, 8.42, 29.48], [-7.1, 12.27, 28.16], [-6.26, 8.64, 27.55], [-5.31, 12.41, 24.55], [-7.81, 9.73, 23.97], [-7.24, 12.2, 22.62], [-6.26, 7.77, 22.61], [-5.74, 10.24, 21.14], [-8.26, 7.61, 20.81], [-11.06, 10.92, 31.6], [-10.23, 7.3, 31.02], [-9.2, 11.15, 29.67], [-11.49, 9.32, 29.48], [-10.47, 13.17, 28.16], [-9.63, 9.54, 27.55], [-8.6, 13.35, 24.63], [-11.1, 10.7, 24.12], [-10.41, 13.14, 22.68], [-10.05, 8.73, 22.52], [-9.32, 11.11, 21.08], [-11.79, 8.41, 20.53], [0.73, 1.03, 31.6], [-8.54, 13.6, 31.02], [-12.57, 12.05, 29.67], [-9.81, 15.62, 29.48], [1.32, 3.27, 28.16], [-13.0, 10.44, 27.55], [-11.98, 14.19, 24.64], [0.62, 0.71, 24.09], [1.18, 3.21, 22.82], [-13.1, 9.59, 22.57], [-12.58, 12.09, 21.29], [-10.07, 14.95, 20.73], [-2.64, 1.93, 31.6], [3.25, 3.7, 31.02], [-0.77, 2.16, 29.67], [1.99, 5.73, 29.48], [-2.05, 4.17, 28.16], [3.85, 5.94, 27.55], [-0.21, 4.32, 24.83], [2.36, 7.09, 24.27], [-2.0, 4.1, 22.85], [3.43, 5.15, 22.64], [-0.85, 2.13, 21.28], [1.61, 4.82, 20.72]], "relaxed_positions_A": [[-7.2, 13.49, 6.9], [-7.39, 10.8, 6.8], [-9.79, 12.18, 6.85], [-9.79, 14.81, 6.85], [-5.78, 10.79, 9.09], [-10.8, 8.09, 9.16], [-8.3, 14.84, 9.12], [-8.3, 12.14, 9.12], [-9.38, 13.49, 11.4], [-9.38, 10.79, 11.4], [-6.85, 12.14, 11.4], [-11.9, 9.44, 11.4], [-7.93, 10.79, 13.68], [-7.93, 13.49, 13.68], [-10.46, 9.44, 13.68], [-5.41, 12.14, 13.68], [-6.5, 13.5, 15.96], [-6.46, 10.79, 15.94], [-8.99, 12.12, 15.93], [-9.03, 14.83, 15.91], [-10.09, 10.77, 18.3], [-9.89, 13.42, 18.2], [-12.63, 9.5, 18.09], [-7.52, 12.12, 18.17], [-2.14, 8.1, 6.9], [-2.33, 5.4, 6.8], [-4.74, 6.78, 6.85], [-4.74, 9.41, 6.85], [-0.73, 5.4, 9.09], [-0.69, 8.09, 9.16], [-3.24, 9.44, 9.12], [-3.25, 6.74, 9.12], [-4.32, 8.09, 11.4], [-4.32, 5.4, 11.4], [-1.79, 6.75, 11.4], [-1.79, 9.44, 11.4], [-2.88, 5.4, 13.68], [-2.88, 8.09, 13.68], [-5.41, 4.05, 13.68], [-0.35, 6.75, 13.68], [-1.4, 8.13, 16.08], [-1.39, 5.4, 15.96], [-3.94, 6.75, 15.92], [-3.92, 9.47, 15.99], [-5.03, 5.46, 18.17], [-4.78, 8.14, 18.24], [-2.44, 9.49, 18.44], [-2.49, 6.71, 18.12], [-7.2, 8.1, 6.9], [-7.39, 5.4, 6.8], [-4.74, 12.18, 6.85], [-9.79, 9.41, 6.85], [-5.78, 5.4, 9.09], [-5.75, 8.09, 9.16], [-8.3, 9.44, 9.12], [-8.3, 6.74, 9.12], [-9.38, 8.09, 11.4], [-4.32, 10.79, 11.4], [-6.85, 6.75, 11.4], [-6.85, 9.44, 11.4], [-2.88, 10.79, 13.68], [-7.93, 8.09, 13.68], [-5.41, 9.44, 13.68], [-5.41, 6.75, 13.68], [-6.47, 8.1, 16.09], [-6.47, 5.4, 15.94], [-9.02, 6.74, 15.95], [-9.01, 9.45, 15.94], [-5.12, 10.78, 18.33], [-9.98, 8.07, 18.15], [-7.61, 9.51, 18.22], [-7.58, 6.68, 18.23], [-12.25, 13.49, 6.9], [-12.44, 10.8, 6.8], [0.32, 1.39, 6.85], [0.32, 4.01, 6.85], [-10.83, 10.79, 9.09], [-10.8, 13.49, 9.16], [1.81, 4.05, 9.12], [-13.35, 12.14, 9.12], [0.73, 2.7, 11.4], [-14.43, 10.79, 11.4], [-11.9, 12.14, 11.4], [3.26, 4.05, 11.4], [-12.99, 10.79, 13.68], [2.17, 2.7, 13.68], [-10.46, 14.84, 13.68], [-10.46, 12.14, 13.68], [-11.54, 13.47, 16.04], [-11.51, 10.8, 15.94], [1.1, 1.34, 16.0], [1.07, 4.03, 15.96], [-10.15, 16.11, 18.2], [0.08, 2.66, 18.4], [2.54, 4.07, 18.12], [-12.65, 12.1, 18.39], [-2.14, 2.7, 6.9], [2.72, 5.4, 6.8], [0.32, 6.78, 6.85], [-4.74, 4.01, 6.85], [4.33, 5.4, 9.09], [-0.69, 2.7, 9.16], [-3.24, 4.05, 9.12], [1.81, 6.74, 9.12], [0.73, 8.09, 11.4], [0.73, 5.4, 11.4], [-1.79, 1.35, 11.4], [-1.79, 4.05, 11.4], [2.17, 5.4, 13.68], [-2.88, 2.7, 13.68], [-0.35, 4.05, 13.68], [-0.35, 1.35, 13.68], [-1.42, 2.69, 16.01], [3.64, 5.38, 15.91], [1.09, 6.75, 15.97], [-3.95, 4.05, 15.95], [0.01, 5.38, 18.34], [0.24, 8.13, 18.48], [-2.51, 4.08, 18.19], [2.58, 6.69, 18.18], [-0.96, 8.19, 31.77], [-0.12, 4.57, 31.19], [-4.15, 3.03, 29.84], [-1.39, 6.59, 29.65], [-5.42, 5.04, 28.33], [0.48, 6.81, 27.72], [-3.57, 5.16, 24.86], [-1.09, 7.9, 24.36], [-5.45, 4.92, 22.97], [0.16, 5.91, 22.88], [-4.26, 2.88, 21.52], [-1.55, 5.65, 20.84], [-4.33, 9.09, 31.77], [-3.49, 5.47, 31.19], [-2.46, 9.32, 29.84], [-4.76, 7.49, 29.65], [-3.73, 11.34, 28.33], [-2.89, 7.71, 27.72], [-6.92, 6.18, 24.84], [-4.33, 8.84, 24.25], [-3.59, 11.22, 22.83], [-3.09, 6.77, 22.73], [-2.43, 9.19, 21.42], [-4.93, 6.35, 20.77], [-7.7, 9.99, 31.77], [-6.86, 6.37, 31.19], [-5.83, 10.22, 29.84], [-8.13, 8.39, 29.65], [-7.1, 12.23, 28.33], [-6.26, 8.61, 27.72], [-5.31, 12.35, 24.61], [-7.8, 9.63, 24.0], [-7.16, 12.11, 22.64], [-6.2, 7.66, 22.7], [-5.72, 10.14, 21.12], [-8.21, 7.59, 20.92], [-11.07, 10.89, 31.77], [-10.23, 7.27, 31.19], [-9.2, 11.12, 29.84], [-11.5, 9.29, 29.65], [-10.47, 13.13, 28.33], [-9.63, 9.51, 27.72], [-8.63, 13.2, 24.61], [-11.16, 10.62, 24.14], [-10.58, 13.12, 22.75], [-10.09, 8.68, 22.58], [-9.36, 11.06, 21.1], [-11.76, 8.32, 20.56], [0.73, 1.0, 31.77], [-8.54, 13.56, 31.19], [-12.57, 12.02, 29.84], [-9.81, 15.59, 29.65], [1.32, 3.24, 28.33], [-13.0, 10.41, 27.72], [-12.0, 14.12, 24.79], [0.67, 0.62, 24.17], [1.27, 3.1, 22.88], [-13.17, 9.5, 22.56], [-12.6, 11.99, 21.29], [-10.11, 14.88, 20.73], [-2.64, 1.89, 31.77], [3.25, 3.67, 31.19], [-0.78, 2.13, 29.84], [1.98, 5.69, 29.65], [-2.05, 4.14, 28.33], [3.85, 5.91, 27.72], [-0.23, 4.15, 24.87], [2.32, 6.98, 24.32], [-2.09, 4.0, 22.91], [3.51, 5.04, 22.73], [-0.86, 2.04, 21.36], [1.59, 4.83, 20.87]], "largest_force_eV_per_A": 0.064}, "notes_on_the_results": {"warnings": ["MoTe₂ has few states at its Fermi level, which its faces, strain or doping can therefore move, and it's calculated without spin–orbit coupling."]}, "run_times": ["structure search with the learned potential PET-MAD and D3 (192 atoms): 273 s on 16 vCPUs (AMD EPYC).", "r²SCAN+rVV10 relaxation of a slab in our DFT code, 5 runs (72 to 192 atoms): 67 to 1,305 s each on 16 vCPUs (Intel Xeon).", "r²SCAN+rVV10 single point of a slab in our DFT code, 2 runs (192 atoms): 704 to 960 s each on 60 vCPUs (Intel Xeon).", "r²SCAN+rVV10 single point of a slab in our DFT code, 3 runs (72 to 120 atoms): 116 to 226 s each on 16 vCPUs (AMD EPYC, Intel Xeon)."]}